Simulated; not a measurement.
{"formula": "Rb2SnSb2Se6", "space_group": "P-3", "property": "orbital make-up of the electronic states", "method": {"name": "r²SCAN+rVV10, with Löwdin's projections of the states", "program": "our DFT code", "known_error": "In our tests on 61 crystals, our DFT code and VASP agreed within 0.05 eV on a centre and 1 point on a share nine times in ten, but another choice of orbitals often changes a share by 10 to 60% of itself, and typically moves a centre by 0.1 eV, or by 0.3 for an early metal's d and 0.7 for a metal's p."}, "notes": ["Our DFT code projects the states on free atoms' orbitals, made orthogonal by Löwdin's method, and our own script averages over energy, so counts and shares are approximate.", "A shell's centre is the mean energy of the middle 80% of its filled states, over all its element's atoms, and its marks are the means around their 10% and 90% points. Its count includes its share of the bonds, so a formally empty shell has one too.", "Energies are from the valence-band top, and states are counted down to −17 eV. A shell may have gaps between its marks, so its centre is a mean and needn't be a level. Weight in a distant band can pull a mark far out, and the centre too.", "The shares of the highest filled and the lowest empty state are means over any states that are degenerate with them. Those within 0.3 eV can differ, since a flatter band nearby can outweigh that state.", "The rest of the states lies in shells that aren't named, such as most elements' outer s, or in no orbital, as between the atoms. Most metals' empty p shells aren't projected on, so their neighbours' counts and shares take in part of that weight.", "These states are calculated without spin–orbit coupling, which would split Rb 4p, Sb 5p, Se 4p and Sn 5p.", "The remaining notes are on the crystal's structure and ground state.", "Without spin–orbit coupling, a narrow gap in r²SCAN+rVV10 of a compound of Sb, Te, Hg or Tl can be too wide as well as too narrow."], "structure": {"cell": {"a": 7.225, "c": 7.766}, "sites": [["Rb", "2d", "1/3", "2/3", 0.4249], ["Sn", "1a", 0, 0, 0], ["Sb", "2d", "1/3", "2/3", 0.9596], ["Se", "6g", 0.0913, 0.3275, 0.7817]], "relaxed_in": "r²SCAN+rVV10", "starting_structure": "a calculated one, made by putting other elements into a structure from the Materials Project or the Crystallography Open Database and relaxing it with the learned potential PET-OMat"}, "values": {"filled_shells": {"Rb 4p": {"electrons_per_atom": 6.0, "centre_eV": -10.78, "lower_mark_eV": -10.8, "upper_mark_eV": -10.7}, "Sn 5s": {"electrons_per_atom": 1.3, "centre_eV": -7.63, "lower_mark_eV": -13.3, "upper_mark_eV": -5.7}, "Sn 5p": {"electrons_per_atom": 2.0, "centre_eV": null, "lower_mark_eV": null, "upper_mark_eV": -2.0}, "Sb 5s": {"electrons_per_atom": 1.8, "centre_eV": -8.39, "lower_mark_eV": -13.4, "upper_mark_eV": -2.2}, "Sb 5p": {"electrons_per_atom": 2.7, "centre_eV": null, "lower_mark_eV": null, "upper_mark_eV": -1.2}, "Se 4p": {"electrons_per_atom": 4.6, "centre_eV": -1.94, "lower_mark_eV": -4.9, "upper_mark_eV": -0.5}}, "shares_within_0.3_eV_of_the_valence_band_top_percent": {"Se 4p": 86, "Sb 5p": 6, "Sb 5s": 5, "the rest": 2}, "shares_within_0.3_eV_of_the_conduction_band_bottom_percent": {"Se 4p": 54, "Sn 5s": 28, "Sb 5p": 1, "the rest": 17}, "shares_of_the_highest_filled_state_percent": {"Se 4p": 88, "Sb 5s": 6, "Sb 5p": 4, "Sn 5s": 1, "the rest": 2}, "shares_of_the_lowest_empty_state_percent": {"Se 4p": 52, "Sn 5s": 27, "Sb 5p": 1, "the rest": 20}}, "ground_state": {"method": "r²SCAN+rVV10", "program": "our DFT code", "energy_above_hull_meV_per_atom": 6, "magnetic_order": "none"}, "notes_on_the_results": {"notes": ["Part of Sn 5p lies far down, among the s bands, which pull its lower mark down to −12.8 eV, and can pull its centre too, which comes out at −5.37 eV, so neither is given as a value.", "Part of Sb 5p lies far down, among the s bands, which pull its lower mark down to −10.2 eV, and can pull its centre too, which comes out at −3.43 eV, so neither is given as a value.", "The highest energy at which Rb 4p holds most of the states is −10.70 eV, and the next band begins 1.70 eV above that."]}, "run_times": {"this_property": ["Our DFT code, r²SCAN+rVV10 single point with density of states (11 atoms, 100 k-points, 567-point k-mesh for the density of states): 31 s on 16 vCPUs (Intel Xeon)."]}}